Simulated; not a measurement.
{"formula": "CaV0.125Sn0.875O3", "space_group": "Pnma", "property": "random alloy", "of": {"alloy": "CaV1-xSnxO3", "x": 0.875}, "method": {"name": "r²SCAN+U (U = 1 eV on V) on a special quasirandom cell of 80 atoms, at 0 K and without the entropy of mixing; the gap is HSE06's without spin–orbit coupling, from that cell's highest filled level to its lowest empty one", "program": "The DFT code, and icet 4.0 for the arrangement", "known_error": "In our tests on seven magnetic oxides of Ti or V, HSE06's gap was 0.9 to 2.2 eV wider than the measured one."}, "notes": ["The gap is that of one small arrangement, whose outermost levels may lie on a few atoms, so it can differ in a larger cell.", "In our tests two codes' mixing energies differed by up to 1.3 meV per atom, which here would be 0.06 eV in the interaction parameter.", "HSE06 can hold up the moments of an open d shell, and open a false gap in a compound that is really a metal, or make a real gap far too wide.", "r²SCAN+U can choose the wrong magnetic order for an end member, or give one to a crystal that really has none.", "The cell holds only 2 V atoms, so it is a rough stand-in for a random alloy.", "The distances are means over each shared site's 6 nearest atoms."], "caution": "Some of these results are doubtful; see the notes after them.", "structure": {"cell": {"a": 5.656, "b": 7.862, "c": 5.482}, "sites": [["Ca", "4c", 0.053, 0.25, 0.4869], [{"V": 0.125, "Sn": 0.875}, "4a", 0, 0, 0], ["O", "4c", 0.4634, 0.25, 0.6005], ["O", "8d", 0.2006, 0.5524, 0.7005]], "relaxed_in": "r²SCAN+U", "starting_structure": "one between the relaxed CaVO3 and CaSnO3, both begun in the structure of CaVO3, which is a calculated one from the Materials Project"}, "values": {"band_gap_eV": 2.9, "mixing_energy_meV_per_atom": 9.0, "interaction_parameter_eV_per_shared_site": 0.41, "formation_energy_eV_per_atom": -2.624, "net_spin_moment_μB_per_atom": null, "mean_sizes_of_spin_moments_in_atomic_spheres_μB": {"V": 0.79}, "density_g_per_cm3": 5.4, "volume_Å3_per_atom": 12.19, "volume_above_vegards_law_percent": 0.2, "mean_nearest_neighbour_distances_Å": {"V–O": 1.97, "Sn–O": 2.06}}, "ground_state": {"method": "r²SCAN+U", "program": "dft", "energy_above_hull_meV_per_atom": 9}, "notes_on_the_results": {"notes": ["The cell's spins were started in the antiferromagnetic order that was found for CaVO3, with its ions' orbitals filled as in the end members. No other start was tried, so a lower state may exist, and a real alloy's spins may be disordered. The mixing energy is taken from each end member's own lowest state, which for CaSnO3 has no moments.", "The cell's net moment of 0.03 μB per atom doesn't count as a value, since it depends on how this one arrangement shares the atoms between the two directions of spin.", "A U can give moments to a compound with one d electron that really has none, as it does the metal SrVO₃, and VO₂, whose ions really pair. An end member here has similarly small moments, so the alloy's values may share that doubt.", "The structure is the supercell's average, in CaVO3's symmetry, and the atoms lie up to 0.20 Å from its sites. A learned potential took the relaxation's first steps, and DFT finished it.", "The formation energy is relative to fcc Ca, grey Sn, V's fitted energy and O₂'s fitted energy."]}, "run_times": {"this_property": ["r²SCAN+U single point, 5 runs (20 atoms): from 13 s (150 k-points, light settings) to 21 s (36 k-points, spin-polarised) on 4 vCPUs (AMD EPYC), summing to 77 s.", "r²SCAN+U single point, 23 runs (spin-polarised): from 10 s (20 atoms, 192 k-points, light settings) to 12 min (80 atoms, 48 k-points) on 16 vCPUs, summing to 22 min.", "r²SCAN+U search for the lowest filling of the orbitals, 2 runs (20 atoms, 18 k-points, spin-polarised, light settings): 15 s to 5.1 min each on 4 vCPUs (AMD EPYC).", "r²SCAN+U relaxation, 3 runs (spin-polarised): from 18 s (20 atoms, 96 k-points, 10 steps) to 8.7 min (80 atoms, 3×3×3 k-mesh, 6 steps) on 16 vCPUs (AMD EPYC), summing to 9.7 min.", "r²SCAN+U single point with band energies, 5 runs (spin-polarised): from 16 s (20 atoms, 200 k-points, bands at 10 k-points) to 22 min (80 atoms, 48 k-points, bands at 79 k-points) on 16 vCPUs (AMD EPYC), summing to 40 min.", "The learned potential PET-MAD, first guess at the structure, which DFT may not use (20 atoms): 13 s on 4 vCPUs (AMD EPYC).", "r²SCAN single point, 3 runs (20 atoms): from 16 s (75 k-points, spin-polarised) to 23 s (150 k-points) on 4 vCPUs (AMD EPYC), summing to 56 s.", "r²SCAN relaxation, 3 runs (20 atoms): from 10 s (24 k-points, 2 steps) to 17 s (36 k-points, 6 steps) on 4 vCPUs (AMD EPYC), summing to 41 s.", "r²SCAN single point with band energies (20 atoms, 150 k-points, bands at 71 k-points): 15 s on 16 vCPUs (AMD EPYC).", "r²SCAN single point with band energies (20 atoms, 150 k-points, bands at 8 k-points): 23 s on 4 vCPUs (AMD EPYC).", "The learned potential PET-OMat, relaxations of the shaken end members, with the choice of their supercell (80 atoms): 25 s on 4 vCPUs (Intel Xeon).", "icet and the learned potential PET-OMat, search for a special quasirandom structure, and its relaxation to start DFT from (80 atoms): 38 s on 4 vCPUs (Intel Xeon).", "r²SCAN+U relaxation, unconverged (80 atoms, 3×3×3 k-mesh, spin-polarised, 6 steps): 17 min on 16 vCPUs (AMD EPYC).", "HSE06 single point with band energies (80 atoms, 8 k-points, bands at 1 k-point, spin-polarised): 5.8 min on 32 vCPUs (AMD EPYC).", "Together these used 27 vCPU-hours.", "Its runs, timed or not, include those on its pure end members."]}}